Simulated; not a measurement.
{"formula": "Mn2PdTe4", "space_group": "Fd-3m", "property": "Bader charges", "method": {"name": "r²SCAN+rVV10, with Bader's analysis of the density", "program": "our DFT code", "known_error": "In our tests on over 100 crystals, our DFT code's and VASP's mean charges of an element differed by 0.01 e in the median, and by about 0.3 e at most, in perchlorates, where our DFT code's match a calculation with all the electrons."}, "notes": ["A Bader charge is not an oxidation state: in a salt it's usually smaller, and in an alloy it also counts how the atoms share the space.", "Our own script averages the atoms' charges, and gives any maximum of the density on a bond between two like atoms of a non-metal or metalloid to those atoms.", "Electrons between the atoms, as in an electride, count as an atom's unless the density has a maximum there.", "The values leave out spin–orbit coupling.", "The remaining notes are on the crystal's structure and ground state.", "r²SCAN+rVV10 can give a metal moments that are too large, or that the real one lacks, and can choose the wrong order."], "structure": {"origin_choice": 2, "cell": {"a": 11.283}, "sites": [["Mn", "16c", 0, 0, 0], ["Pd", "8b", 0.375, 0.375, 0.375], ["Te", "32e", 0.242, 0.242, 0.242]], "relaxed_in": "r²SCAN+rVV10", "starting_structure": "a calculated one from the Alexandria database"}, "values": {"mean_charges_e": {"Mn": 0.87, "Pd": -0.19, "Te": -0.39}, "mean_basin_volumes_Å3": {"Mn": 12.6, "Pd": 23.9, "Te": 32.6}}, "ground_state": {"method": "r²SCAN+rVV10", "program": "our DFT code", "energy_above_hull_meV_per_atom": 78, "magnetic_order": "ferrimagnetic"}, "notes_on_the_results": {"notes": ["The remaining notes are on the crystal's structure and ground state.", "Another structure of this formula, one from Alexandria in space group C2/m, lies 28 meV per atom below the crystal."]}, "run_times": {"this_property": ["Our DFT code, r²SCAN+rVV10 single point with Bader charges (14 atoms, 7×7×7 k-mesh, spin-polarised): 26 s on 16 vCPUs (AMD EPYC)."]}}